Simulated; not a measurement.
{"formula": "Ag2Sn2Bi", "space_group": "P4/mbm", "property": "plasma frequency and Fermi velocity", "method": {"name": "r²SCAN", "program": "The DFT code and BoltzTraP2 26.3.1", "known_error": "In our tests on 28 metals, its plasma frequencies missed the measured ones by 13% in the median and were mostly too high, most of all in the magnets Fe and FeSn, at 1.7 and 2.6 times the measured."}, "notes": ["BoltzTraP2 interpolated the bands from 567 irreducible k-points. The sums over the Fermi surface are at 300 K, without spin–orbit coupling. The plasma frequency is Drude's, unscreened. All electrons are taken to have one mean free path λ, which isn't calculated. Correlations that make electrons heavier are left out.", "The remaining notes are on the crystal's structure and ground state.", "r²SCAN puts grey tin, the reference for Sn, about 0.1 eV per atom too far below white tin, the metal (against the real difference in Mehl et al., arXiv:2010.07168). So a metal's formation energy can be about 0.1 eV too high for each Sn atom, as our fit to measured intermetallics also finds, with a wide scatter. That changes its energy above the hull only where elemental Sn is a competing phase."], "values": {"plasma_frequency_eV": 5.72, "rms_fermi_velocity_1e5_m_per_s": 7.88, "resistivity_times_mean_free_path_1e-16_ohm_m2": 13.0, "lowest_plasma_frequency_eV": 5.51, "highest_plasma_frequency_eV": 6.13, "resistivity_times_mean_free_path_along_best_axis_1e-16_ohm_m2": 11.6, "resistivity_times_mean_free_path_along_worst_axis_1e-16_ohm_m2": 13.8}, "structure": {"cell": {"a": 8.278, "c": 3.503}, "sites": [["Ag", "4g", 0.1253, 0.6253, 0], ["Sn", "4h", 0.332, 0.832, 0.5], ["Bi", "2a", 0, 0, 0]], "relaxed_in": "r²SCAN", "starting_structure": "a calculated one from the Alexandria database"}, "ground_state": {"method": "r²SCAN", "program": "dft", "energy_above_hull_meV_per_atom": 199, "magnetic_order": "none"}, "notes_on_the_results": {"notes": ["The plasma frequency is 5.51 eV in the ab plane and 6.13 along c, with a root mean square of 5.72. On their own k-mesh, these sums have 0.48 states per eV and atom at the Fermi level.", "The resistivity times λ is 13.8 × 10⁻¹⁶ Ω m² in the ab plane and 11.6 along c, with a harmonic mean of 13.0."]}, "run_times": {"this_property": ["r²SCAN single point with band energies (10 atoms, 192 k-points, bands at 45 k-points): 47 s on 4 vCPUs (Intel Xeon).", "r²SCAN single point with band energies, 6 runs (10 atoms, 192 k-points): from 10 s (bands at 105 k-points) to 37 s (bands at 320 k-points) on 16 vCPUs (Intel Xeon), summing to 2.1 min.", "BoltzTraP2, band interpolation and Boltzmann transport, 4 runs (10 atoms): from 10 s (9 bands, 45 irreducible k-points) to 21 s (10 bands, 567 irreducible k-points) on 4 vCPUs (AMD EPYC), summing to 64 s.", "Together these used 42 vCPU-minutes."]}}